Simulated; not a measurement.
{"formula": "SnSb", "space_group": "Cmcm", "property": "optical response and colour of a metal", "method": {"name": "r²SCAN+rVV10", "program": "dft", "known_error": "In our tests on 21 metals, its reflectance near 633 nm missed the measured one by 4 percentage points in the median, but by 19 to 28 in copper, TiN and AuAl₂, and in an earlier test by 38 in VN."}, "notes": ["The spectrum is that of independent particles, without local fields or spin–orbit coupling. The free electrons' damping isn't calculated, but taken as 0.1 eV. The transitions between bands are smeared by 0.1 eV, and their lifetimes, which would smooth peaks and dips, are left out.", "The lowest plasmon is taken as the first energy at which ε₁ rises through zero with an ε₂ under 2, or under 5 if that zero is sharp. The strongest peak of energy loss can lie far higher. Over 8 eV ε₁ often grazes zero, so the plasmon can be many eV wide, and another zero could have counted. Its energy hasn't been tested against measurement."], "caution": "The crystal's structure or ground state is in some doubt; see the notes after the results.", "structure": {"cell": {"a": 5.98, "b": 6.683, "c": 5.96}, "sites": [["Sn", "4c", 0, 0.0371, 0.25], ["Sb", "4c", 0, 0.4675, 0.25]], "relaxed_in": "r²SCAN+rVV10", "starting_structure": "a calculated one from the Alexandria database"}, "values": {"unscreened_plasma_energy_of_free_electrons_eV": 6.98, "least_unscreened_plasma_energy_over_polarisations_eV": 2.56, "polarisation_of_plasmon_and_onset": "along c", "lowest_plasmon_eV": 14.53, "interband_onset_eV": null, "reflectance_percent": {"450 nm": 74, "550 nm": 70, "633 nm": 71, "650 nm": 70}, "permittivity_at_633_nm": {"ε1": -9.7, "ε2": 23}, "interband_ε2": {"0.5 eV": 30, "0.75 eV": 18, "1 eV": 24, "1.25 eV": 29, "1.5 eV": 32, "2 eV": 22, "3 eV": 16, "5 eV": 6.6}, "plasmonic_quality_−ε1/ε2_at_633_nm": 0.41, "colour_CIELAB": {"L*": 87, "a*": 1, "b*": -2, "C*": 3}, "sunlight_absorbed_by_an_opaque_piece_percent": 30, "daylight_through_a_10_nm_film_percent": 12, "width_of_hyperbolic_range_eV": 0.39, "absorption_of_a_small_sphere_in_water_um2_per_um3": {"400 to 700 nm": 7.3, "700 to 1350 nm": 2.4}, "mean_interband_ε2_from_800_to_2500_nm": 26}, "ground_state": {"method": "r²SCAN+rVV10", "program": "dft", "energy_above_hull_meV_per_atom": 25, "magnetic_order": "none"}, "notes_on_the_results": {"notes": ["A reflectance is a flat surface's at normal incidence, and the colour is that of its mirror reflection in daylight. They and ε are means over polarisations. The film is free-standing, and the sunlight is AM1.5G. The sphere is far smaller than the wavelength, and a value for a range is a mean over photon energy.", "The crystal is so anisotropic that the film is calculated from the whole tensor of ε, and not from its mean. The film's value is the daylight that passes through flat grains which are much wider than the wavelength, averaged over all their orientations, for unpolarised light that falls face on. A single crystal 10 nm thick would pass 11 to 15%, depending on its orientation. A film whose grains are far smaller than its thickness would pass 13%, by Bruggeman's effective medium. We haven't tested either model of the grains against a measured film, and grains of a size between them can give a value outside both.", "The free electrons' plasma energy is 6.98 eV (7.9 along a, 2.6 along b and 8.8 along c). The plasmon is given for light polarised along c, where the crystal conducts best. With the transitions between bands, the lowest plasmon lies at 14.53 eV, where that polarisation's ε₁ rises through zero and ε₂, with the free electrons' part, is 0.22.", "Up to 8 eV, the mean ε₂ of the transitions between bands has local peaks of 32 at 1.6 eV and 7.2 at 4.7 eV. For light polarised along c, the ε₂ of the transitions between bands is already over 1 at 0.3 eV, the lowest energy that is looked at, so no onset is given. A clear window, in which it stays under 1 just above the plasmon, is looked for only where the plasmon lies under 5 eV.", "At 633 nm, by axis, ε is −24 + 26i along a, 27 + 21i along b and −32 + 24i along c. Depending on the polarisation, it reflects 77% along a, 52% along b and 82% along c, a contrast of 30 points.", "Between 0.5 and 5 eV, a small sphere of it in water absorbs with its most prominent peak at 4.20 eV, where its cross-section for each volume is 88 μm² per μm³ and ε is −4.2 + 3.8i for the polarisation that absorbs most. The sphere's plasmon needs ε₁ near −3.5 and a small ε₂.", "From 0.60 eV to 0.99 eV the crystal is hyperbolic: ε₁ is negative for one polarisation and positive for another, and in both larger in size than ε₂. The loss matters least at 0.76 eV, where ε is −89 + 46i along a, 15 + 7.6i along b and −95 + 35i along c. Its lower end is set by the positive ε₁, and just beyond it ε is 6.6 + 7.4i along b. Its upper end is set by the negative ε₁, and just beyond it ε is −39 + 39i along a. The next widest such range is from 1.78 to 2.11 eV.", "The remaining notes are on the crystal's structure and ground state.", "The crystal lies 25 meV per atom above another structure of this formula, one built by analogy with a form of GeAs, in space group C2/m.", "Another structure of this formula, one from the Materials Project in space group Fm-3m, lies 19 meV per atom below the crystal."]}, "run_times": {"this_property": ["r²SCAN+rVV10 single point with independent-particle optics (4 atoms, 500 k-points, 63 bands, k·p interpolation between the k-points): 66 s on 4 vCPUs (Intel Xeon)."]}}